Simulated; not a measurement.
{"formula": "Ti5PdZn2", "space_group": "I4/mmm", "property": "relaxed structure and formation energy", "method": {"name": "r²SCAN", "program": "dft", "known_error": "On alloys and other crystals with few anions or none in our tests, it missed measured formation enthalpies by 0.05 eV per atom and volumes by 1.5% on average. Its competing phases and elements may have used any of our builds. Put on one zero, their energies agreed within 0.13 meV per atom in nine of ten, but about one magnetic run in fifty ended in another state."}, "notes": ["A learned potential took the relaxation's first steps, and DFT finished it. No distortion of lower symmetry was looked for, except any that an order of spins or orbitals brings, so the crystal may be unstable against one.", "The hull is built from a list of measured and predicted phases of these elements, in the same method. Most of those were relaxed by a learned potential and then loosely by DFT, which in a few left the potential's cell as it was.", "In our tests the cohesive energies of 22 transition metals missed by 0.4 eV per atom on average, and a compound carries its elements' errors in proportion.", "The states at the Fermi level are averaged over about 0.1 eV.", "A label such as Ti1 counts that element's sites, in the structure's order.", "The formation energy is relative to ω-Ti (lower in r²SCAN than its usual form), fcc Pd (ferromagnetic in r²SCAN, unlike the real metal; the moments lower that metal by about 10 meV per Pd atom) and hcp Zn.", "Our list of phases has no other structure of this formula, so none was compared.", "r²SCAN can give a metal moments that are too large, or that the real one lacks, and can choose the wrong order."], "values": {"formation_energy_eV_per_atom": -0.23, "energy_above_hull_meV_per_atom": 78, "cohesive_energy_eV_per_atom": 4.04, "band_gap_eV": 0.0, "states_at_fermi_level_per_eV_per_atom": 0.91, "unenhanced_sommerfeld_coefficient_mJ_per_K2_per_mol_of_atoms": 2.15, "density_g_per_cm3": 6.22, "volume_Å3_per_atom": 15.9, "magnetic_order": "antiferromagnetic", "kind_of_order_is_decided_in_this_method": true, "net_moment_μB_per_formula_unit": 0.0, "dimensions_of_bonding": 3, "is_polar": false, "nearest_neighbours_Å": {"Ti–Pd": 2.75, "Ti–Ti": 2.75, "Zn–Zn": 2.75}, "neighbours": {"Ti1": "4 Pd at 2.75 Å and 8 Ti at 2.94 Å [cuboctahedron]", "Ti2": "6 Ti (4 at 2.75 and 2 at 2.94 Å), 4 Zn (2 at 2.78 and 2 at 2.80 Å) and 2 Pd at 2.94 Å [cuboctahedron]", "Pd": "12 Ti (4 at 2.75 and 8 at 2.94 Å) [cuboctahedron]", "Zn": "4 Zn at 2.75 Å and 8 Ti (4 at 2.78 and 4 at 2.80 Å) [cuboctahedron]"}, "shortest_distances_of_other_pairs_Å": {"Pd–Pd": 3.89}, "lowest_mixture_of_other_formulas": [{"formula": "Ti4PdZn", "space_group": "P4/mmm", "share_of_atoms": 0.75, "formation_energy_eV_per_atom": -0.323, "structure_is_from": "OQMD"}, {"formula": "TiZn", "space_group": "P4/mmm", "share_of_atoms": 0.25, "formation_energy_eV_per_atom": -0.263, "structure_is_by_analogy": true}], "energy_above_that_mixture_meV_per_atom": 78}, "structure": {"cell": {"a": 3.89, "c": 16.813}, "sites": [["Ti", "2a", 0, 0, 0], ["Ti", "8g", 0, 0.5, 0.131], ["Pd", "2b", 0, 0, 0.5], ["Zn", "4e", 0, 0, 0.2512]], "relaxed_in": "r²SCAN", "before_relaxation": {"source": "a calculated one from the Alexandria database", "space_group": "I4/mmm", "cell": {"a": 3.888, "c": 16.846}, "sites": [["Ti", "2a", 0, 0, 0], ["Ti", "8g", 0, 0.5, 0.1291], ["Pd", "2b", 0, 0, 0.5], ["Zn", "4e", 0, 0, 0.2518]]}}, "run_times": {"relaxation_and_ground_state": ["The learned potential PET-MAD, first guess at the structure, which DFT may not use (8 atoms): 9 s on 4 vCPUs (AMD EPYC).", "r²SCAN single point (8 atoms, 72 k-points, spin-polarised): 25 s on 4 vCPUs (Intel Xeon).", "r²SCAN relaxation, 3 runs (spin-polarised): from 11 s (8 atoms, 400 k-points, 5 steps) to 77 s (32 atoms, 96 k-points, 9 steps) on 16 vCPUs, summing to 2.0 min.", "r²SCAN single point, 12 runs (8 atoms): from 8 s (243 k-points, light settings) to 46 s (243 k-points, spin-polarised, light settings) on 4 vCPUs (Intel Xeon), summing to 5.2 min.", "r²SCAN single point, 11 runs (spin-polarised): from 7 s (16 atoms, 196 k-points, light settings) to 80 s (32 atoms, 288 k-points) on 16 vCPUs, summing to 4.5 min.", "r²SCAN single point with band energies (8 atoms, 1,152 k-points, bands at 157 k-points, spin-polarised): 17 s on 16 vCPUs (AMD EPYC).", "Together these used 2.2 vCPU-hours."]}}